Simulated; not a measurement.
{"formula": "LaNiP", "space_group": "P-6m2", "property": "relaxed structure and formation energy", "method": {"name": "r²SCAN", "program": "dft", "known_error": "On compounds other than oxides and halides in our tests, it missed measured formation enthalpies by 0.06 eV per atom and volumes by 1.6% on average. Its competing phases and elements may have used any of our builds. Put on one zero, their energies agreed within 0.13 meV per atom in nine of ten, but about one magnetic run in fifty ended in another state."}, "notes": ["A learned potential took the relaxation's first steps, and DFT finished it. No distortion of lower symmetry was looked for, except any that an order of spins or orbitals brings, so the crystal may be unstable against one.", "The hull is built from a list of measured and predicted phases of these elements, in the same method. Most of those were relaxed by a learned potential and then loosely by DFT, which in a few left the potential's cell as it was.", "In our tests the cohesive energies of 22 transition metals missed by 0.4 eV per atom on average, and a compound carries its elements' errors in proportion.", "The states at the Fermi level are averaged over about 0.1 eV.", "The formation energy is relative to double hcp La, ferromagnetic fcc Ni and black P (measured enthalpies usually start from red P or else from white P, which lies higher)."], "structure": {"cell": {"a": 4.026, "c": 4.095}, "sites": [["La", "1a", 0, 0, 0], ["Ni", "1d", "1/3", "2/3", 0.5], ["P", "1f", "2/3", "1/3", 0.5]], "relaxed_in": "r²SCAN", "before_relaxation": {"source": "a calculated one from the Alexandria database", "space_group": "P-6m2", "cell": {"a": 4.043, "c": 4.073}, "sites": [["La", "1a", 0, 0, 0], ["Ni", "1d", "1/3", "2/3", 0.5], ["P", "1f", "2/3", "1/3", 0.5]]}}, "values": {"formation_energy_eV_per_atom": -1.258, "energy_above_hull_meV_per_atom": 19, "cohesive_energy_eV_per_atom": 5.25, "band_gap_eV": 0.0, "states_at_fermi_level_per_eV_per_atom": 0.44, "unenhanced_sommerfeld_coefficient_mJ_per_K2_per_mol_of_atoms": 1.04, "density_g_per_cm3": 6.6, "volume_Å3_per_atom": 19.16, "magnetic_order": "none", "dimensions_of_bonding": 3, "is_polar": false, "nearest_neighbours_Å": {"Ni–P": 2.32, "La–Ni": 3.1}, "neighbours": {"La": "6 Ni at 3.10 Å, 6 P at 3.10 Å and 8 La (6 at 4.03 and 2 at 4.09 Å) [LaP₆ trigonal prism]", "Ni": "3 P at 2.32 Å and 6 La at 3.10 Å [NiP₃ trigonal plane]", "P": "3 Ni at 2.32 Å and 6 La at 3.10 Å"}, "lowest_mixture_of_other_formulas": [{"formula": "La2NiP2", "space_group": "P6_3/mmc", "share_of_atoms": 0.833, "formation_energy_eV_per_atom": -1.465, "structure_is_from": "Alexandria"}, {"formula": "Ni", "share_of_atoms": 0.167}], "energy_above_that_mixture_meV_per_atom": -37}, "notes_on_the_results": {"notes": ["Through its 6 P, La shares faces with 2 La, edges with 6 La and 6 Ni, and corners with 12 La (La–P–La 136°) and 6 Ni. Through its 3 P, Ni shares edges with 6 La, and corners with 6 La and 6 Ni (Ni–P–Ni 120°).", "The crystal lies 19 meV per atom above another structure of this formula, in space group P6_3/mmc. That structure has a formation energy of −1.277 eV per atom and 19.2 Å³ per atom, and is listed with 6 atoms in its primitive cell. On its own mesh of k-points, that structure's gap is zero in r²SCAN.", "No lower state came from starting with parallel or opposed spins."]}, "run_times": {"relaxation_and_ground_state": ["The learned potential PET-OMat, first guess at the structure, which DFT may not use (3 atoms): 7 s on 4 vCPUs (AMD EPYC).", "r²SCAN single point, 11 runs: from 5 s (3 atoms, 900 k-points, light settings) to 19 s (6 atoms, 450 k-points, spin-polarised, light settings) on 4 vCPUs (Intel Xeon), summing to 2.0 min.", "r²SCAN relaxation (3 atoms, 9×9×9 k-mesh, 5 steps): 11 s on 4 vCPUs (Intel Xeon).", "r²SCAN relaxation (3 atoms, 4,624 k-points, 4 steps): 7 s on 16 vCPUs (Intel Xeon).", "r²SCAN single point with band energies (3 atoms, 10×10×10 k-mesh, bands at 278 k-points): 14 s on 4 vCPUs (Intel Xeon).", "Together these used 12 vCPU-minutes."]}}